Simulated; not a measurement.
{"material": "amorphous Ca₂Sm₂O₅ on GaN", "family": "amorphous insulators on GaN and silicon carbide", "design": {"channel": "GaN", "host": "Ca", "guest": "Sm", "share": 0.5, "nitrogen": 0}, "what": "one periodic stack of amorphous Ca₂Sm₂O₅ and GaN(0001), with two interfaces", "formula": "Ca24Ga120Sm24H18N120O69", "method": "Quenched from the melt with the learned potential PET-MAD, and partly relaxed in r²SCAN (our DFT code) with the channel's inner planes held. The barriers use this stack's line-up, HSE06 edges for the channel, and dielectric-dependent PBE0 edges for the vibrating glass. The channel is two mirrored halves, whose backs are capped with hydrogen and face each other across a gap.", "check_against_measurements": {"summary": "Barriers for holes were compared with 18 photoemission values from three groups, mostly of simple oxides on GaN. A change of insulator within one group's values was 0.63 eV off, against 1.03 eV for predicting no change, but among the metal oxides alone it was hardly better than predicting no change. Barriers for electrons failed the same check (1.6 eV off, no better than no change), and oxynitrides, the interface's own dipole and the other properties are unchecked.", "properties": {"barrier for holes": {"bar": "missed, with an error in a change of 0.63 eV, where 0.5 was allowed and predicting no change gives 1.03", "least_change_taken_as_resolved": "0.65 eV"}}, "failed": {"barrier for electrons": "an error in a change of 1.63 eV, against a bar of 0.50 and 1.60 for predicting no change"}}, "known_limit": "Against 12 measured cases on GaN and SiC, ten of this method's conduction edges were within about 0.8 eV, as often high as low. MgO's was about 3 eV too low, and that of an oxide of Al and Ti 1.5 eV too high. So a change in the barrier for electrons between insulators was no better than predicting none. Where our DFT code holds a lanthanide's 4f shell in the core, it uses pslibrary's PAW files with an added f projector. That projector was set by agreement with VASP, so a repeat in VASP isn't wholly independent.", "caveats": ["The learned potential treated Sm as Y. DFT has Sm with its 4f shell in the core, so the edges leave out any 4f levels.", "By our own rule, a cell is partly crystallised if its cations' strongest Bragg peak is over half a perfect crystal's. Glassy ones have 0.15 to 0.4 of it, and some lie between.", "The hybrid's gaps of these glasses can miss those of real films by about 2 eV either way. Silica's is 9.9 eV against a measured 8.9 (Afanas'ev and Stesmans, 2000), and MgO's barriers on GaN are 2.3 eV for holes and 0.1 for electrons, against a measured 1.2 and 2.8 (Supardan and colleagues, 2019)."], "quench_ps": 13.8, "partly_crystallised": false, "strongest_bragg_peak_of_the_cations": 0.353, "barriers_ev": {"electrons": 1.317, "holes": 0.418}, "r2scan_gap_at_one_k_point_ev": 1.644, "largest_force_left_ev_angstrom": 0.059, "structure_from_learned_potential": {"lattice_angstrom": [[9.567, 5.524, 0.0], [-9.567, 5.524, 0.0], [0.0, 0.0, 48.657]], "sites_fractional": [["Ga", 0.0143, 0.4951, 0.5747], ["Ga", 0.1636, 0.8296, 0.5783], ["Ga", 0.0021, 0.0058, 0.5799], ["Ga", 0.1654, 0.3248, 0.5769], ["Ga", 0.3363, 0.6715, 0.5646], ["Ga", 0.3433, 0.1617, 0.5768], ["Ga", 0.5016, 0.4968, 0.5785], ["Ga", 0.6638, 0.8246, 0.577], ["Ga", 0.4972, 0.9951, 0.5774], ["Ga", 0.679, 0.3447, 0.5779], ["Ga", 0.8385, 0.6715, 0.5776], ["Ga", 0.8253, 0.161, 0.5788], ["N", 0.1682, 0.6693, 0.5612], ["N", 0.3309, 0.9907, 0.5633], ["N", 0.1745, 0.1643, 0.564], ["N", 0.334, 0.4998, 0.5641], ["N", 0.5057, 0.8362, 0.5616], ["N", 0.5066, 0.3358, 0.564], ["N", 0.6672, 0.6602, 0.5636], ["N", 0.8299, 0.9963, 0.5649], ["N", 0.6635, 0.168, 0.5646], ["N", 0.8475, 0.507, 0.5641], ["N", 0.0017, 0.8387, 0.5645], ["N", 0.9973, 0.3206, 0.563], ["Ga", 0.1635, 0.6676, 0.5214], ["Ga", 0.3327, 0.9984, 0.5236], ["Ga", 0.1672, 0.1648, 0.5239], ["Ga", 0.3335, 0.496, 0.5225], ["Ga", 0.5047, 0.8378, 0.5216], ["Ga", 0.5012, 0.3334, 0.5238], ["Ga", 0.667, 0.6656, 0.5236], ["Ga", 0.8339, 0.0002, 0.5244], ["Ga", 0.6668, 0.1675, 0.5242], ["Ga", 0.8344, 0.5011, 0.5237], ["Ga", 0.0001, 0.8347, 0.5242], ["Ga", 0.9989, 0.3304, 0.5232], ["N", 0.0, 0.5, 0.5101], ["N", 0.1667, 0.8333, 0.5101], ["N", 0.0, 0.0, 0.5101], ["N", 0.1667, 0.3333, 0.5101], ["N", 0.3333, 0.6667, 0.5101], ["N", 0.3333, 0.1667, 0.5101], ["N", 0.5, 0.5, 0.5101], ["N", 0.6667, 0.8333, 0.5101], ["N", 0.5, 0.0, 0.5101], ["N", 0.6667, 0.3333, 0.5101], ["N", 0.8333, 0.6667, 0.5101], ["N", 0.8333, 0.1667, 0.5101], ["Ga", 0.0, 0.5, 0.4699], ["Ga", 0.1667, 0.8333, 0.4699], ["Ga", 0.0, 0.0, 0.4699], ["Ga", 0.1667, 0.3333, 0.4699], ["Ga", 0.3333, 0.6667, 0.4699], ["Ga", 0.3333, 0.1667, 0.4699], ["Ga", 0.5, 0.5, 0.4699], ["Ga", 0.6667, 0.8333, 0.4699], ["Ga", 0.5, 0.0, 0.4699], ["Ga", 0.6667, 0.3333, 0.4699], ["Ga", 0.8333, 0.6667, 0.4699], ["Ga", 0.8333, 0.1667, 0.4699], ["N", 0.1667, 0.6667, 0.4567], ["N", 0.3333, 1.0, 0.4567], ["N", 0.1667, 0.1667, 0.4567], ["N", 0.3333, 0.5, 0.4567], ["N", 0.5, 0.8333, 0.4567], ["N", 0.5, 0.3333, 0.4567], ["N", 0.6667, 0.6667, 0.4567], ["N", 0.8333, 1.0, 0.4567], ["N", 0.6667, 0.1667, 0.4567], ["N", 0.8333, 0.5, 0.4567], ["N", 0.0, 0.8333, 0.4567], ["N", 1.0, 0.3333, 0.4567], ["Ga", 0.1667, 0.6667, 0.4165], ["Ga", 0.3333, 1.0, 0.4165], ["Ga", 0.1667, 0.1667, 0.4165], ["Ga", 0.3333, 0.5, 0.4165], ["Ga", 0.5, 0.8333, 0.4165], ["Ga", 0.5, 0.3333, 0.4165], ["Ga", 0.6667, 0.6667, 0.4165], ["Ga", 0.8333, 1.0, 0.4165], ["Ga", 0.6667, 0.1667, 0.4165], ["Ga", 0.8333, 0.5, 0.4165], ["Ga", 0.0, 0.8333, 0.4165], ["Ga", 1.0, 0.3333, 0.4165], ["N", 0.0, 0.5, 0.4034], ["N", 0.1667, 0.8333, 0.4034], ["N", 0.0, 0.0, 0.4034], ["N", 0.1667, 0.3333, 0.4034], ["N", 0.3333, 0.6667, 0.4034], ["N", 0.3333, 0.1667, 0.4034], ["N", 0.5, 0.5, 0.4034], ["N", 0.6667, 0.8333, 0.4034], ["N", 0.5, 0.0, 0.4034], ["N", 0.6667, 0.3333, 0.4034], ["N", 0.8333, 0.6667, 0.4034], ["N", 0.8333, 0.1667, 0.4034], ["Ga", 0.0, 0.5, 0.3631], ["Ga", 0.1667, 0.8333, 0.3631], ["Ga", 0.0, 0.0, 0.3631], ["Ga", 0.1667, 0.3333, 0.3631], ["Ga", 0.3333, 0.6667, 0.3631], ["Ga", 0.3333, 0.1667, 0.3631], ["Ga", 0.5, 0.5, 0.3631], ["Ga", 0.6667, 0.8333, 0.3631], ["Ga", 0.5, 0.0, 0.3631], ["Ga", 0.6667, 0.3333, 0.3631], ["Ga", 0.8333, 0.6667, 0.3631], ["Ga", 0.8333, 0.1667, 0.3631], ["N", 0.1667, 0.6667, 0.35], ["N", 0.3333, 1.0, 0.35], ["N", 0.1667, 0.1667, 0.35], ["N", 0.3333, 0.5, 0.35], ["N", 0.5, 0.8333, 0.35], ["N", 0.5, 0.3333, 0.35], ["N", 0.6667, 0.6667, 0.35], ["N", 0.8333, 1.0, 0.35], ["N", 0.6667, 0.1667, 0.35], ["N", 0.8333, 0.5, 0.35], ["N", 0.0, 0.8333, 0.35], ["N", 1.0, 0.3333, 0.35], ["H", 0.3333, 1.0, 0.329], ["H", 0.1667, 0.1667, 0.329], ["H", 0.3333, 0.5, 0.329], ["H", 0.5, 0.8333, 0.329], ["H", 0.6667, 0.6667, 0.329], ["H", 0.6667, 0.1667, 0.329], ["H", 0.8333, 0.5, 0.329], ["H", 0.0, 0.8333, 0.329], ["H", 1.0, 0.3333, 0.329], ["Ga", 0.9999, 0.4999, 0.0066], ["Ga", 0.1609, 0.8315, 0.9984], ["Ga", 0.0024, 0.0026, 0.9985], ["Ga", 0.1716, 0.3362, 0.999], ["Ga", 0.3332, 0.6643, 0.9968], ["Ga", 0.3322, 0.1658, 0.0078], ["Ga", 0.4964, 0.4972, 0.9959], ["Ga", 0.6652, 0.8319, 0.0064], ["Ga", 0.5052, 0.003, 0.9986], ["Ga", 0.6602, 0.328, 0.9992], ["Ga", 0.8359, 0.6743, 0.9994], ["Ga", 0.8351, 0.1678, 0.999], ["N", 0.1683, 0.6679, 0.0128], ["N", 0.3335, 0.9973, 0.0127], ["N", 0.166, 0.1682, 0.0141], ["N", 0.3365, 0.5025, 0.0125], ["N", 0.4972, 0.8323, 0.0129], ["N", 0.4989, 0.3354, 0.0137], ["N", 0.6624, 0.6623, 0.0129], ["N", 0.8337, 0.0004, 0.013], ["N", 0.6697, 0.1682, 0.0134], ["N", 0.8304, 0.5, 0.0122], ["N", 0.0009, 0.8374, 0.0138], ["N", 0.0023, 0.3332, 0.0134], ["Ga", 0.1691, 0.6685, 0.0535], ["Ga", 0.3334, 0.9977, 0.0537], ["Ga", 0.1648, 0.1669, 0.0542], ["Ga", 0.3345, 0.5008, 0.0523], ["Ga", 0.4979, 0.8329, 0.0535], ["Ga", 0.5016, 0.336, 0.0539], ["Ga", 0.6655, 0.6642, 0.0535], ["Ga", 0.8349, 0.0013, 0.0537], ["Ga", 0.6672, 0.1668, 0.053], ["Ga", 0.8315, 0.5, 0.0535], ["Ga", 0.0004, 0.8342, 0.0532], ["Ga", 0.0005, 0.3319, 0.0539], ["N", 0.0, 0.5, 0.0665], ["N", 0.1667, 0.8333, 0.0665], ["N", 0.0, 0.0, 0.0665], ["N", 0.1667, 0.3333, 0.0665], ["N", 0.3333, 0.6667, 0.0665], ["N", 0.3333, 0.1667, 0.0665], ["N", 0.5, 0.5, 0.0665], ["N", 0.6667, 0.8333, 0.0665], ["N", 0.5, 0.0, 0.0665], ["N", 0.6667, 0.3333, 0.0665], ["N", 0.8333, 0.6667, 0.0665], ["N", 0.8333, 0.1667, 0.0665], ["Ga", 0.0, 0.5, 0.1068], ["Ga", 0.1667, 0.8333, 0.1068], ["Ga", 0.0, 0.0, 0.1068], ["Ga", 0.1667, 0.3333, 0.1068], ["Ga", 0.3333, 0.6667, 0.1068], ["Ga", 0.3333, 0.1667, 0.1068], ["Ga", 0.5, 0.5, 0.1068], ["Ga", 0.6667, 0.8333, 0.1068], ["Ga", 0.5, 0.0, 0.1068], ["Ga", 0.6667, 0.3333, 0.1068], ["Ga", 0.8333, 0.6667, 0.1068], ["Ga", 0.8333, 0.1667, 0.1068], ["N", 0.1667, 0.6667, 0.1199], ["N", 0.3333, 1.0, 0.1199], ["N", 0.1667, 0.1667, 0.1199], ["N", 0.3333, 0.5, 0.1199], ["N", 0.5, 0.8333, 0.1199], ["N", 0.5, 0.3333, 0.1199], ["N", 0.6667, 0.6667, 0.1199], ["N", 0.8333, 1.0, 0.1199], ["N", 0.6667, 0.1667, 0.1199], ["N", 0.8333, 0.5, 0.1199], ["N", 0.0, 0.8333, 0.1199], ["N", 1.0, 0.3333, 0.1199], ["Ga", 0.1667, 0.6667, 0.1601], ["Ga", 0.3333, 1.0, 0.1601], ["Ga", 0.1667, 0.1667, 0.1601], ["Ga", 0.3333, 0.5, 0.1601], ["Ga", 0.5, 0.8333, 0.1601], ["Ga", 0.5, 0.3333, 0.1601], ["Ga", 0.6667, 0.6667, 0.1601], ["Ga", 0.8333, 1.0, 0.1601], ["Ga", 0.6667, 0.1667, 0.1601], ["Ga", 0.8333, 0.5, 0.1601], ["Ga", 0.0, 0.8333, 0.1601], ["Ga", 1.0, 0.3333, 0.1601], ["N", 0.0, 0.5, 0.1733], ["N", 0.1667, 0.8333, 0.1733], ["N", 0.0, 0.0, 0.1733], ["N", 0.1667, 0.3333, 0.1733], ["N", 0.3333, 0.6667, 0.1733], ["N", 0.3333, 0.1667, 0.1733], ["N", 0.5, 0.5, 0.1733], ["N", 0.6667, 0.8333, 0.1733], ["N", 0.5, 0.0, 0.1733], ["N", 0.6667, 0.3333, 0.1733], ["N", 0.8333, 0.6667, 0.1733], ["N", 0.8333, 0.1667, 0.1733], ["Ga", 0.0, 0.5, 0.2135], ["Ga", 0.1667, 0.8333, 0.2135], ["Ga", 0.0, 0.0, 0.2135], ["Ga", 0.1667, 0.3333, 0.2135], ["Ga", 0.3333, 0.6667, 0.2135], ["Ga", 0.3333, 0.1667, 0.2135], ["Ga", 0.5, 0.5, 0.2135], ["Ga", 0.6667, 0.8333, 0.2135], ["Ga", 0.5, 0.0, 0.2135], ["Ga", 0.6667, 0.3333, 0.2135], ["Ga", 0.8333, 0.6667, 0.2135], ["Ga", 0.8333, 0.1667, 0.2135], ["N", 0.1667, 0.6667, 0.2267], ["N", 0.3333, 1.0, 0.2267], ["N", 0.1667, 0.1667, 0.2267], ["N", 0.3333, 0.5, 0.2267], ["N", 0.5, 0.8333, 0.2267], ["N", 0.5, 0.3333, 0.2267], ["N", 0.6667, 0.6667, 0.2267], ["N", 0.8333, 1.0, 0.2267], ["N", 0.6667, 0.1667, 0.2267], ["N", 0.8333, 0.5, 0.2267], ["N", 0.0, 0.8333, 0.2267], ["N", 1.0, 0.3333, 0.2267], ["H", 0.3333, 1.0, 0.2476], ["H", 0.1667, 0.1667, 0.2476], ["H", 0.3333, 0.5, 0.2476], ["H", 0.5, 0.8333, 0.2476], ["H", 0.6667, 0.6667, 0.2476], ["H", 0.6667, 0.1667, 0.2476], ["H", 0.8333, 0.5, 0.2476], ["H", 0.0, 0.8333, 0.2476], ["H", 1.0, 0.3333, 0.2476], ["O", 0.027, 0.3959, 0.8187], ["O", 0.2706, 0.7687, 0.8962], ["Ca", 0.3283, 0.2738, 0.6375], ["O", 0.3177, 0.7355, 0.8299], ["Sm", 0.3562, 0.9856, 0.8774], ["O", 0.219, 0.327, 0.6742], ["O", 0.2654, 0.289, 0.907], ["Ca", 0.7868, 0.4463, 0.6902], ["O", 0.802, 0.1578, 0.6168], ["O", 0.9584, 0.6699, 0.6689], ["Sm", 0.6903, 0.1818, 0.9363], ["O", 0.7394, 0.3679, 0.7912], ["O", 0.8031, 0.3959, 0.9204], ["O", 0.4916, 0.2487, 0.6682], ["Sm", 0.698, 0.457, 0.7556], ["O", 0.9227, 0.4629, 0.8652], ["O", 0.8276, 0.9063, 0.7299], ["Sm", 0.9409, 0.5476, 0.6323], ["O", 0.184, 0.3371, 0.9623], ["Ca", 0.3081, 0.5603, 0.6224], ["Ca", 0.4187, 0.4981, 0.7633], ["O", 0.2269, 0.0033, 0.912], ["O", 0.1991, 0.9954, 0.851], ["Sm", 0.0175, 0.2018, 0.9335], ["Ca", 0.2756, 0.1179, 0.7651], ["O", 0.7994, 0.8157, 0.8475], ["Ca", 0.6417, 0.1468, 0.764], ["O", 0.4963, 0.4821, 0.9585], ["O", 0.1631, 0.8838, 0.7451], ["Ca", 0.0227, 0.8739, 0.6412], ["O", 0.4597, 0.475, 0.8219], ["O", 0.8537, 0.181, 0.962], ["O", 0.9324, 0.7084, 0.8056], ["O", 0.2517, 0.4761, 0.8568], ["Ca", 0.428, 0.393, 0.6961], ["O", 0.8204, 0.184, 0.8917], ["O", 0.9365, 0.0025, 0.9061], ["Ca", 0.3157, 0.8691, 0.6451], ["O", 0.6559, 0.2838, 0.7248], ["O", 0.5353, 0.9404, 0.7325], ["Sm", 0.9963, 0.2357, 0.6406], ["O", 0.8406, 0.681, 0.6161], ["O", 0.0037, 0.0339, 0.617], ["O", 0.4859, 0.593, 0.7196], ["Ca", 0.7191, 0.639, 0.8787], ["O", 0.5815, 0.4132, 0.8981], ["Ca", 0.6526, 0.8533, 0.763], ["O", 0.3905, 0.1515, 0.6128], ["O", 0.4179, 0.703, 0.778], ["Sm", 0.0894, 0.7635, 0.7062], ["O", 0.9862, 0.1289, 0.8458], ["Sm", 0.6902, 0.3101, 0.8785], ["Sm", 0.5343, 0.314, 0.8152], ["Ca", 0.9428, 0.8173, 0.7623], ["O", 0.0185, 0.0305, 0.9622], ["O", 0.7587, 0.0601, 0.7867], ["O", 0.6262, 0.3113, 0.9626], ["Sm", 0.008, 0.8682, 0.9343], ["Sm", 0.7069, 0.511, 0.9368], ["O", 0.4778, 0.4852, 0.6169], ["Ca", 0.6864, 0.6486, 0.8145], ["O", 0.6845, 0.6526, 0.7671], ["O", 0.3336, 0.6651, 0.9598], ["O", 0.5205, 0.1601, 0.8456], ["Ca", 0.3327, 0.8535, 0.939], ["O", 0.8642, 0.6237, 0.7262], ["O", 0.4969, 0.9692, 0.6147], ["O", 0.2295, 0.6874, 0.7171], ["O", 0.5204, 0.0096, 0.962], ["Ca", 0.4497, 0.7608, 0.6963], ["O", 0.1384, 0.793, 0.6154], ["Ca", 0.401, 0.2206, 0.9286], ["Sm", 0.788, 0.9916, 0.8719], ["Sm", 0.9909, 0.1896, 0.799], ["O", 0.201, 0.9527, 0.6786], ["O", 0.5226, 0.1304, 0.9059], ["O", 0.4867, 0.3338, 0.7715], ["Sm", 0.0301, 0.3435, 0.8668], ["O", 0.5518, 0.0209, 0.6716], ["Ca", 0.6707, 0.9499, 0.6397], ["O", 0.9455, 0.397, 0.6654], ["Ca", 0.1186, 0.1083, 0.6967], ["O", 0.3206, 0.1909, 0.7204], ["Ca", 0.1575, 0.4942, 0.6867], ["O", 0.1467, 0.8224, 0.9617], ["O", 0.7013, 0.4759, 0.8417], ["Ca", 0.0164, 0.5692, 0.9063], ["O", 0.1858, 0.3287, 0.6143], ["Sm", 0.7098, 0.6987, 0.7101], ["O", 0.6624, 0.801, 0.6748], ["O", 0.9281, 0.0865, 0.6734], ["Ca", 0.7531, 0.019, 0.7011], ["Ca", 0.1348, 0.0972, 0.8824], ["O", 0.6155, 0.7753, 0.6129], ["O", 0.8816, 0.6799, 0.9087], ["Ca", 0.4983, 0.9512, 0.8204], ["Sm", 0.6576, 0.6398, 0.6402], ["O", 0.7221, 0.3801, 0.6156], ["Sm", 0.3844, 0.7033, 0.8706], ["O", 0.1058, 0.4174, 0.9111], ["O", 0.3078, 0.6693, 0.6596], ["Sm", 0.2688, 0.5252, 0.8131], ["O", 0.4891, 0.6146, 0.896], ["O", 0.425, 0.0226, 0.7812], ["O", 0.5646, 0.9144, 0.8627], ["O", 0.1974, 0.3464, 0.7816], ["Sm", 0.0119, 0.9099, 0.8278], ["Sm", 0.3337, 0.8245, 0.7568], ["Sm", 0.3276, 0.499, 0.9319], ["Sm", 0.4541, 0.1128, 0.7019], ["O", 0.6491, 0.5343, 0.6788], ["O", 0.0777, 0.5004, 0.61], ["Sm", 0.58, 0.1805, 0.6347], ["Ca", 0.4087, 0.417, 0.871], ["O", 0.0455, 0.0194, 0.7893], ["Sm", 0.9032, 0.5068, 0.822], ["O", 0.8358, 0.6954, 0.963]]}, "structure_after_r2scan": {"lattice_angstrom": [[9.567, 5.524, 0.0], [-9.567, 5.524, 0.0], [0.0, 0.0, 48.657]], "sites_fractional": [["Ga", 0.0139, 0.4942, 0.5747], ["Ga", 0.1623, 0.8303, 0.5777], ["Ga", 0.0008, 0.0082, 0.5791], ["Ga", 0.1661, 0.3265, 0.5763], ["Ga", 0.3364, 0.6719, 0.5653], ["Ga", 0.3409, 0.1612, 0.5763], ["Ga", 0.5005, 0.4974, 0.5787], ["Ga", 0.6629, 0.8245, 0.5772], ["Ga", 0.4963, 0.9951, 0.577], ["Ga", 0.6783, 0.3471, 0.5775], ["Ga", 0.838, 0.6734, 0.576], ["Ga", 0.8229, 0.1612, 0.5783], ["N", 0.1678, 0.6689, 0.5613], ["N", 0.3303, 0.9909, 0.5629], ["N", 0.1739, 0.1654, 0.5634], ["N", 0.3343, 0.5008, 0.5636], ["N", 0.5054, 0.8363, 0.5615], ["N", 0.5052, 0.3361, 0.5639], ["N", 0.6651, 0.6603, 0.5632], ["N", 0.8279, 0.9967, 0.5646], ["N", 0.6619, 0.1695, 0.5643], ["N", 0.848, 0.5076, 0.5637], ["N", 0.0025, 0.8414, 0.5637], ["N", 0.9964, 0.3204, 0.5628], ["Ga", 0.1637, 0.6677, 0.5216], ["Ga", 0.3326, 0.9985, 0.5235], ["Ga", 0.1672, 0.165, 0.5238], ["Ga", 0.3338, 0.4966, 0.5226], ["Ga", 0.5044, 0.8376, 0.5218], ["Ga", 0.501, 0.3337, 0.5239], ["Ga", 0.6663, 0.6656, 0.5236], ["Ga", 0.8334, 0.0001, 0.5244], ["Ga", 0.6664, 0.1677, 0.5241], ["Ga", 0.8347, 0.5011, 0.5236], ["Ga", 0.0006, 0.8355, 0.524], ["Ga", 0.9987, 0.3303, 0.5232], ["N", 0.0, 0.5, 0.5101], ["N", 0.1667, 0.8333, 0.5101], ["N", 0.0, 0.0, 0.5101], ["N", 0.1667, 0.3333, 0.5101], ["N", 0.3333, 0.6667, 0.5101], ["N", 0.3333, 0.1667, 0.5101], ["N", 0.5, 0.5, 0.5101], ["N", 0.6667, 0.8333, 0.5101], ["N", 0.5, 0.0, 0.5101], ["N", 0.6667, 0.3333, 0.5101], ["N", 0.8333, 0.6667, 0.5101], ["N", 0.8333, 0.1667, 0.5101], ["Ga", 0.0, 0.5, 0.4699], ["Ga", 0.1667, 0.8333, 0.4699], ["Ga", 0.0, 0.0, 0.4699], ["Ga", 0.1667, 0.3333, 0.4699], ["Ga", 0.3333, 0.6667, 0.4699], ["Ga", 0.3333, 0.1667, 0.4699], ["Ga", 0.5, 0.5, 0.4699], ["Ga", 0.6667, 0.8333, 0.4699], ["Ga", 0.5, 0.0, 0.4699], ["Ga", 0.6667, 0.3333, 0.4699], ["Ga", 0.8333, 0.6667, 0.4699], ["Ga", 0.8333, 0.1667, 0.4699], ["N", 0.1667, 0.6667, 0.4567], ["N", 0.3333, 1.0, 0.4567], ["N", 0.1667, 0.1667, 0.4567], ["N", 0.3333, 0.5, 0.4567], ["N", 0.5, 0.8333, 0.4567], ["N", 0.5, 0.3333, 0.4567], ["N", 0.6667, 0.6667, 0.4567], ["N", 0.8333, 1.0, 0.4567], ["N", 0.6667, 0.1667, 0.4567], ["N", 0.8333, 0.5, 0.4567], ["N", 0.0, 0.8333, 0.4567], ["N", 1.0, 0.3333, 0.4567], ["Ga", 0.1667, 0.6667, 0.4165], ["Ga", 0.3333, 1.0, 0.4165], ["Ga", 0.1667, 0.1667, 0.4165], ["Ga", 0.3333, 0.5, 0.4165], ["Ga", 0.5, 0.8333, 0.4165], ["Ga", 0.5, 0.3333, 0.4165], ["Ga", 0.6667, 0.6667, 0.4165], ["Ga", 0.8333, 1.0, 0.4165], ["Ga", 0.6667, 0.1667, 0.4165], ["Ga", 0.8333, 0.5, 0.4165], ["Ga", 0.0, 0.8333, 0.4165], ["Ga", 1.0, 0.3333, 0.4165], ["N", 0.0, 0.5, 0.4034], ["N", 0.1667, 0.8333, 0.4034], ["N", 0.0, 0.0, 0.4034], ["N", 0.1667, 0.3333, 0.4034], ["N", 0.3333, 0.6667, 0.4034], ["N", 0.3333, 0.1667, 0.4034], ["N", 0.5, 0.5, 0.4034], ["N", 0.6667, 0.8333, 0.4034], ["N", 0.5, 0.0, 0.4034], ["N", 0.6667, 0.3333, 0.4034], ["N", 0.8333, 0.6667, 0.4034], ["N", 0.8333, 0.1667, 0.4034], ["Ga", 0.0, 0.5, 0.3631], ["Ga", 0.1667, 0.8333, 0.3631], ["Ga", 0.0, 0.0, 0.3631], ["Ga", 0.1667, 0.3333, 0.3631], ["Ga", 0.3333, 0.6667, 0.3631], ["Ga", 0.3333, 0.1667, 0.3631], ["Ga", 0.5, 0.5, 0.3631], ["Ga", 0.6667, 0.8333, 0.3631], ["Ga", 0.5, 0.0, 0.3631], ["Ga", 0.6667, 0.3333, 0.3631], ["Ga", 0.8333, 0.6667, 0.3631], ["Ga", 0.8333, 0.1667, 0.3631], ["N", 0.1667, 0.6667, 0.35], ["N", 0.3333, 1.0, 0.35], ["N", 0.1667, 0.1667, 0.35], ["N", 0.3333, 0.5, 0.35], ["N", 0.5, 0.8333, 0.35], ["N", 0.5, 0.3333, 0.35], ["N", 0.6667, 0.6667, 0.35], ["N", 0.8333, 1.0, 0.35], ["N", 0.6667, 0.1667, 0.35], ["N", 0.8333, 0.5, 0.35], ["N", 0.0, 0.8333, 0.35], ["N", 1.0, 0.3333, 0.35], ["H", 0.3333, 1.0, 0.329], ["H", 0.1667, 0.1667, 0.329], ["H", 0.3333, 0.5, 0.329], ["H", 0.5, 0.8333, 0.329], ["H", 0.6667, 0.6667, 0.329], ["H", 0.6667, 0.1667, 0.329], ["H", 0.8333, 0.5, 0.329], ["H", 0.0, 0.8333, 0.329], ["H", 1.0, 0.3333, 0.329], ["Ga", 0.9988, 0.4998, 0.0062], ["Ga", 0.1599, 0.8317, 0.9987], ["Ga", 0.0012, 0.0029, 0.9987], ["Ga", 0.17, 0.3363, 0.9989], ["Ga", 0.3319, 0.6657, 0.9972], ["Ga", 0.3321, 0.1669, 0.0073], ["Ga", 0.4936, 0.4976, 0.9967], ["Ga", 0.6645, 0.832, 0.0062], ["Ga", 0.5028, 0.0014, 0.9991], ["Ga", 0.6566, 0.3266, 0.9992], ["Ga", 0.8347, 0.6744, 0.9997], ["Ga", 0.8334, 0.1676, 1.0], ["N", 0.1665, 0.6679, 0.0131], ["N", 0.3322, 0.9981, 0.0129], ["N", 0.1658, 0.1688, 0.014], ["N", 0.334, 0.5031, 0.0128], ["N", 0.4969, 0.832, 0.0133], ["N", 0.4976, 0.3364, 0.0141], ["N", 0.6613, 0.6627, 0.0132], ["N", 0.8327, 0.0, 0.0134], ["N", 0.6673, 0.1678, 0.0137], ["N", 0.8288, 0.499, 0.012], ["N", 0.9998, 0.8375, 0.014], ["N", 0.0016, 0.3339, 0.0137], ["Ga", 0.1687, 0.6683, 0.0534], ["Ga", 0.3332, 0.9981, 0.0535], ["Ga", 0.165, 0.1671, 0.0539], ["Ga", 0.3341, 0.5009, 0.0523], ["Ga", 0.4979, 0.8328, 0.0535], ["Ga", 0.5011, 0.3358, 0.0539], ["Ga", 0.6652, 0.6643, 0.0534], ["Ga", 0.8347, 0.001, 0.0537], ["Ga", 0.6667, 0.1668, 0.0531], ["Ga", 0.8312, 0.4998, 0.0532], ["Ga", 0.0004, 0.8344, 0.0531], ["Ga", 0.0007, 0.3323, 0.0538], ["N", 0.0, 0.5, 0.0665], ["N", 0.1667, 0.8333, 0.0665], ["N", 0.0, 0.0, 0.0665], ["N", 0.1667, 0.3333, 0.0665], ["N", 0.3333, 0.6667, 0.0665], ["N", 0.3333, 0.1667, 0.0665], ["N", 0.5, 0.5, 0.0665], ["N", 0.6667, 0.8333, 0.0665], ["N", 0.5, 0.0, 0.0665], ["N", 0.6667, 0.3333, 0.0665], ["N", 0.8333, 0.6667, 0.0665], ["N", 0.8333, 0.1667, 0.0665], ["Ga", 0.0, 0.5, 0.1068], ["Ga", 0.1667, 0.8333, 0.1068], ["Ga", 0.0, 0.0, 0.1068], ["Ga", 0.1667, 0.3333, 0.1068], ["Ga", 0.3333, 0.6667, 0.1068], ["Ga", 0.3333, 0.1667, 0.1068], ["Ga", 0.5, 0.5, 0.1068], ["Ga", 0.6667, 0.8333, 0.1068], ["Ga", 0.5, 0.0, 0.1068], ["Ga", 0.6667, 0.3333, 0.1068], ["Ga", 0.8333, 0.6667, 0.1068], ["Ga", 0.8333, 0.1667, 0.1068], ["N", 0.1667, 0.6667, 0.1199], ["N", 0.3333, 1.0, 0.1199], ["N", 0.1667, 0.1667, 0.1199], ["N", 0.3333, 0.5, 0.1199], ["N", 0.5, 0.8333, 0.1199], ["N", 0.5, 0.3333, 0.1199], ["N", 0.6667, 0.6667, 0.1199], ["N", 0.8333, 1.0, 0.1199], ["N", 0.6667, 0.1667, 0.1199], ["N", 0.8333, 0.5, 0.1199], ["N", 0.0, 0.8333, 0.1199], ["N", 1.0, 0.3333, 0.1199], ["Ga", 0.1667, 0.6667, 0.1601], ["Ga", 0.3333, 1.0, 0.1601], ["Ga", 0.1667, 0.1667, 0.1601], ["Ga", 0.3333, 0.5, 0.1601], ["Ga", 0.5, 0.8333, 0.1601], ["Ga", 0.5, 0.3333, 0.1601], ["Ga", 0.6667, 0.6667, 0.1601], ["Ga", 0.8333, 1.0, 0.1601], ["Ga", 0.6667, 0.1667, 0.1601], ["Ga", 0.8333, 0.5, 0.1601], ["Ga", 0.0, 0.8333, 0.1601], ["Ga", 1.0, 0.3333, 0.1601], ["N", 0.0, 0.5, 0.1733], ["N", 0.1667, 0.8333, 0.1733], ["N", 0.0, 0.0, 0.1733], ["N", 0.1667, 0.3333, 0.1733], ["N", 0.3333, 0.6667, 0.1733], ["N", 0.3333, 0.1667, 0.1733], ["N", 0.5, 0.5, 0.1733], ["N", 0.6667, 0.8333, 0.1733], ["N", 0.5, 0.0, 0.1733], ["N", 0.6667, 0.3333, 0.1733], ["N", 0.8333, 0.6667, 0.1733], ["N", 0.8333, 0.1667, 0.1733], ["Ga", 0.0, 0.5, 0.2135], ["Ga", 0.1667, 0.8333, 0.2135], ["Ga", 0.0, 0.0, 0.2135], ["Ga", 0.1667, 0.3333, 0.2135], ["Ga", 0.3333, 0.6667, 0.2135], ["Ga", 0.3333, 0.1667, 0.2135], ["Ga", 0.5, 0.5, 0.2135], ["Ga", 0.6667, 0.8333, 0.2135], ["Ga", 0.5, 0.0, 0.2135], ["Ga", 0.6667, 0.3333, 0.2135], ["Ga", 0.8333, 0.6667, 0.2135], ["Ga", 0.8333, 0.1667, 0.2135], ["N", 0.1667, 0.6667, 0.2267], ["N", 0.3333, 1.0, 0.2267], ["N", 0.1667, 0.1667, 0.2267], ["N", 0.3333, 0.5, 0.2267], ["N", 0.5, 0.8333, 0.2267], ["N", 0.5, 0.3333, 0.2267], ["N", 0.6667, 0.6667, 0.2267], ["N", 0.8333, 1.0, 0.2267], ["N", 0.6667, 0.1667, 0.2267], ["N", 0.8333, 0.5, 0.2267], ["N", 0.0, 0.8333, 0.2267], ["N", 1.0, 0.3333, 0.2267], ["H", 0.3333, 1.0, 0.2476], ["H", 0.1667, 0.1667, 0.2476], ["H", 0.3333, 0.5, 0.2476], ["H", 0.5, 0.8333, 0.2476], ["H", 0.6667, 0.6667, 0.2476], ["H", 0.6667, 0.1667, 0.2476], ["H", 0.8333, 0.5, 0.2476], ["H", 0.0, 0.8333, 0.2476], ["H", 1.0, 0.3333, 0.2476], ["O", 0.0124, 0.3867, 0.8179], ["O", 0.2498, 0.756, 0.8971], ["Ca", 0.3217, 0.2718, 0.6369], ["O", 0.3093, 0.7388, 0.8278], ["Sm", 0.3465, 0.9777, 0.8752], ["O", 0.2015, 0.3274, 0.6718], ["O", 0.2495, 0.2847, 0.9051], ["Ca", 0.7672, 0.4436, 0.69], ["O", 0.7931, 0.161, 0.6159], ["O", 0.9132, 0.6835, 0.667], ["Sm", 0.6823, 0.1741, 0.9363], ["O", 0.7177, 0.35, 0.7906], ["O", 0.797, 0.3951, 0.9212], ["O", 0.4765, 0.2452, 0.6681], ["Sm", 0.6879, 0.4551, 0.7548], ["O", 0.9123, 0.4616, 0.865], ["O", 0.8109, 0.9165, 0.7303], ["Sm", 0.9405, 0.5588, 0.6322], ["O", 0.181, 0.34, 0.9624], ["Ca", 0.3072, 0.5608, 0.6244], ["Ca", 0.3984, 0.4936, 0.7597], ["O", 0.2162, 0.0016, 0.9106], ["O", 0.1962, 0.0075, 0.8484], ["Sm", 0.0103, 0.2014, 0.9324], ["Ca", 0.2444, 0.1307, 0.7633], ["O", 0.7755, 0.7993, 0.8456], ["Ca", 0.6192, 0.1399, 0.7632], ["O", 0.4884, 0.4845, 0.9595], ["O", 0.1443, 0.8932, 0.7429], ["Ca", 0.0204, 0.8829, 0.6391], ["O", 0.4392, 0.4642, 0.8198], ["O", 0.8503, 0.1806, 0.9634], ["O", 0.9062, 0.6978, 0.8016], ["O", 0.2423, 0.4684, 0.8558], ["Ca", 0.404, 0.3881, 0.695], ["O", 0.8157, 0.1768, 0.8942], ["O", 0.9291, 0.995, 0.9054], ["Ca", 0.3126, 0.8761, 0.6443], ["O", 0.6437, 0.2788, 0.7237], ["O", 0.5114, 0.9407, 0.7334], ["Sm", 0.9952, 0.2514, 0.64], ["O", 0.844, 0.6919, 0.6133], ["O", 0.0014, 0.0422, 0.6158], ["O", 0.4487, 0.5862, 0.7168], ["Ca", 0.7044, 0.6277, 0.877], ["O", 0.5627, 0.4026, 0.8977], ["Ca", 0.6264, 0.8472, 0.7625], ["O", 0.3797, 0.1466, 0.6124], ["O", 0.3975, 0.6909, 0.7759], ["Sm", 0.07, 0.762, 0.7043], ["O", 0.9649, 0.1121, 0.8444], ["Sm", 0.6768, 0.3034, 0.8776], ["Sm", 0.5024, 0.2881, 0.8129], ["Ca", 0.9229, 0.8189, 0.7602], ["O", 0.0168, 0.0327, 0.9625], ["O", 0.7164, 0.0406, 0.7892], ["O", 0.6085, 0.3019, 0.9632], ["Sm", 0.0008, 0.8654, 0.9334], ["Sm", 0.6936, 0.5093, 0.937], ["O", 0.4771, 0.4857, 0.6168], ["Ca", 0.6631, 0.6355, 0.8124], ["O", 0.6604, 0.6518, 0.7638], ["O", 0.3309, 0.6715, 0.9603], ["O", 0.5152, 0.1495, 0.8452], ["Ca", 0.3269, 0.8551, 0.9385], ["O", 0.8526, 0.6246, 0.7253], ["O", 0.4915, 0.9658, 0.614], ["O", 0.2135, 0.6885, 0.718], ["O", 0.5126, 0.9988, 0.9627], ["Ca", 0.4321, 0.7676, 0.6959], ["O", 0.1348, 0.7934, 0.6148], ["Ca", 0.3867, 0.2158, 0.9268], ["Sm", 0.7693, 0.9755, 0.8725], ["Sm", 0.9614, 0.1778, 0.7974], ["O", 0.1881, 0.9563, 0.676], ["O", 0.5067, 0.121, 0.9061], ["O", 0.4681, 0.333, 0.7681], ["Sm", 0.0187, 0.3359, 0.8666], ["O", 0.5345, 0.0116, 0.6717], ["Ca", 0.6704, 0.9528, 0.6399], ["O", 0.9413, 0.415, 0.6677], ["Ca", 0.0942, 0.1031, 0.6947], ["O", 0.291, 0.191, 0.7189], ["Ca", 0.1517, 0.4956, 0.6897], ["O", 0.1455, 0.8229, 0.9621], ["O", 0.6781, 0.4637, 0.8404], ["Ca", 0.0066, 0.5686, 0.906], ["O", 0.1895, 0.3328, 0.6131], ["Sm", 0.6864, 0.6956, 0.711], ["O", 0.6449, 0.8022, 0.6752], ["O", 0.9047, 0.0875, 0.6721], ["Ca", 0.734, 0.0213, 0.7008], ["Ca", 0.1241, 0.0926, 0.8811], ["O", 0.6141, 0.7781, 0.6129], ["O", 0.8673, 0.6743, 0.9071], ["Ca", 0.5027, 0.9584, 0.8196], ["Sm", 0.6649, 0.6421, 0.6413], ["O", 0.7181, 0.3889, 0.615], ["Sm", 0.3687, 0.6968, 0.8698], ["O", 0.1011, 0.4255, 0.9111], ["O", 0.2828, 0.6691, 0.6601], ["Sm", 0.2573, 0.5174, 0.8107], ["O", 0.493, 0.6165, 0.8936], ["O", 0.4108, 0.0361, 0.7831], ["O", 0.546, 0.9164, 0.8635], ["O", 0.1759, 0.3293, 0.7776], ["Sm", 0.9953, 0.9041, 0.8265], ["Sm", 0.3079, 0.8236, 0.7589], ["Sm", 0.3229, 0.5059, 0.9311], ["Sm", 0.4298, 0.1043, 0.7028], ["O", 0.6231, 0.5225, 0.6806], ["O", 0.0749, 0.4955, 0.6101], ["Sm", 0.5755, 0.1817, 0.6347], ["Ca", 0.3984, 0.4116, 0.8695], ["O", 0.0223, 0.0122, 0.7876], ["Sm", 0.8857, 0.4998, 0.8206], ["O", 0.8306, 0.6968, 0.9636]]}, "definitions": "The barrier for holes is the channel's valence edge less the insulator's, and that for electrons is the insulator's conduction edge less the channel's. By our own rule, the glass's valence edge passes over one filled level for every 20 anions, which in oxides usually puts it 0.2 to 0.7 eV under the highest, and with nitrogen can put it further. Its conduction edge passes over up to as many empty levels that are spread over fewer than ten atoms.", "run_times": ["r²SCAN and HSE06 on the channel's crystal in our DFT code (4 atoms): 11 s on 16 vCPUs (Intel Xeon).", "melt, quench and vibrations of the glass with PET-MAD, 6 runs (99 atoms): 1,179 to 1,565 s each on 4 vCPUs (AMD EPYC).", "r²SCAN relaxation of the glass in our DFT code, 6 runs (99 atoms): 153 to 1,030 s each on 16 vCPUs (AMD EPYC, Intel Xeon).", "levels of the glass in our DFT code, once with HSE06 and twice with dielectric-dependent PBE0, 6 runs (99 atoms): 249 to 1,017 s each on 16 vCPUs (AMD EPYC, Intel Xeon).", "melt and quench of the insulator on the channel with PET-MAD, 10 runs (285 atoms): 879 to 1,472 s each on 16 vCPUs (AMD EPYC, Intel Xeon).", "r²SCAN relaxation of the stack in our DFT code, 10 runs (375 atoms): 593 to 1,006 s each on 16 vCPUs (AMD EPYC, Intel Xeon)."]}